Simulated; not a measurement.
{"formula": "LaIr2Zn3", "space_group": "P6/mmm", "property": "Bader charges", "method": {"name": "r²SCAN, with Bader's analysis of the density", "program": "our DFT code", "known_error": "In our tests on over 100 crystals, our DFT code's and VASP's mean charges of an element differed by 0.01 e in the median, and by about 0.3 e at most, in perchlorates, where our DFT code's match a calculation with all the electrons."}, "notes": ["Sites are numbered by element in the order of the structure's list, and are given only where an element's atoms differ by 0.05 e or more.", "A Bader charge is not an oxidation state: in a salt it's usually smaller, and in an alloy it also counts how the atoms share the space.", "Our own script averages the atoms' charges, and gives any maximum of the density on a bond between two like atoms of a non-metal or metalloid to those atoms.", "Electrons between the atoms, as in an electride, count as an atom's unless the density has a maximum there.", "The values leave out spin–orbit coupling."], "structure": {"cell": {"a": 9.394, "c": 4.169}, "sites": [["La", "1a", 0, 0, 0], ["La", "2d", "1/3", "2/3", 0.5], ["Ir", "6l", 0.1846, 0.3692, 0], ["Zn", "3f", 0.5, 0, 0], ["Zn", "6k", 0.2911, 0, 0.5]], "relaxed_in": "r²SCAN", "starting_structure": "a calculated one from the Alexandria database"}, "values": {"mean_charges_e": {"La": 1.58, "Ir": -1.14, "Zn": 0.23}, "charges_of_unlike_sites_e": {"La1": 1.46, "La2": 1.64}, "mean_basin_volumes_Å3": {"La": 20.8, "Ir": 21.8, "Zn": 13.9}}, "ground_state": {"method": "r²SCAN", "program": "our DFT code", "energy_above_hull_meV_per_atom": 0, "magnetic_order": "none"}, "run_times": {"this_property": ["Our DFT code, r²SCAN single point with Bader charges (18 atoms, 324 k-points): 59 s on 4 vCPUs (AMD EPYC)."]}}